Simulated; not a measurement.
{"formula": "Co2Al5", "space_group": "P6_3/mmc", "property": "dilute substitutional solute", "of": {"solute": "Fe"}, "method": {"name": "r²SCAN supercell, relaxed in a fixed cell and corrected for its strain", "program": "dft", "known_error": "In pure non-magnetic metals, plain r²SCAN missed 22 measured heats of solution by 0.13 eV on average and up to 0.5, 32 changes of volume by 0.6 Å³ and up to 3.8, with transition metals' the worst, and 18 bindings with a vacancy by 0.07 eV and up to 0.2, and all three heats at saturation were 0.3 to 0.7 eV too high; no compound was checked."}, "notes": ["One atom of Fe took the place of one of Co or Al in a supercell of 84 atoms that repeats every 10.7 Å, and the atoms were relaxed in the fixed cell. Each of five unlike sites was calculated.", "An element's sites are numbered in the order in which the structure lists them."], "structure": {"cell": {"a": 7.613, "c": 7.52}, "sites": [["Co", "2c", "1/3", "2/3", 0.25], ["Co", "6h", 0.8731, 0.7462, 0.25], ["Al", "2a", 0, 0, 0], ["Al", "6h", 0.5318, 0.0636, 0.25], ["Al", "12k", 0.1938, 0.3876, 0.061]], "relaxed_in": "r²SCAN", "starting_structure": "a measured one from the Crystallography Open Database"}, "values": {"replaces": "Co", "site": ["Co", "6h", 0.8731, 0.7462, 0.25], "heat_of_solution_from_its_element_eV": -0.49, "chemical_potential_of_the_replaced_atom_for_that_heat_from_its_element_eV": -1.24, "heat_of_solution_at_saturation_eV": 0.15, "change_of_volume_Å3_per_solute_atom": 0.5}, "ground_state": {"method": "r²SCAN", "program": "dft", "energy_above_hull_meV_per_atom": 0, "magnetic_order": "none"}, "notes_on_the_results": {"notes": ["Its heat of solution on Co2 is −0.49 eV, counted from ferromagnetic bcc Fe (space group Im-3m), so dissolving it gives off heat. That is for the growth of the host that favours the solute most, with a chemical potential, counted from the element at 0 K, of −1.24 eV for Co, in equilibrium with solid CoAl₃ (structure by analogy). The heat would be −0.11 eV on Co1, 0.49 eV on Al1, 0.68 eV on Al2 and 0.68 eV on Al3, in the growth that favours each. So those differences needn't be site preferences. The Fe prefers the site of Co2 to that of Al1 by 1.15 eV where the host is grown poorest in Co, and the site of Co2 to that of Al1 by 0.58 eV where it is poorest in Al. At saturation the heat on Co2 is 0.15 eV, with chemical potentials, counted from the elements at 0 K, of −0.45 eV for Fe and −1.06 eV for Co, in equilibrium with solid FeAl₂ (structure by analogy) and solid Fe₄Al₁₃ from the Materials Project. That heat depends on how stable solid FeAl₂ really is, for which only a predicted structure was used. The higher the heat at saturation, the less dissolves. r²SCAN puts the magnetic metal Fe too low in energy beside many of its compounds, so a heat that is counted from it may be some tenths of an eV too high, above all where the solute loses its moment.", "With the Fe on Co2, relaxing moves the nearest atoms: 10 Al by 0.01 Å inwards. The Fe stays on the site, and as nearest neighbours has 10 Al at 2.40 to 2.64 Å. By the cell's stress and the host's bulk modulus, each atom of Fe would swell the crystal by 0.5 Å³, or 4% of a mean atom's volume. The Fe has next to no moment.", "On Co1 the Fe would change the volume by +1.1 Å³, has next to no moment, and has 9 Al at 2.33 to 2.59 Å. On Al1 it would change the volume by −1.6 Å³, has a moment of 2.81 μB, and has 6 Co at 2.52 Å and 6 Al at 2.55 Å. On Al2 it would change the volume by −2.1 Å³, has a moment of 2.89 μB, and has 3 Co at 2.43 to 2.65 Å and 8 Al at 2.71 to 2.90 Å. On Al3 it would change the volume by −2.1 Å³, has a moment of 2.74 μB, and has 4 Co at 2.32 to 2.78 Å and 5 Al at 2.59 to 2.68 Å.", "No site between the atoms was calculated. Each cell was relaxed again after the Fe had been pushed 0.3 Å off its place, so that no symmetry could hold it. That gained no more than 0.02 eV. A lower form may still have been missed. Zero-point motion and the entropy of vibrations are left out."]}, "run_times": {"this_property": ["Choice of a supercell: 1 s on 16 vCPUs (AMD EPYC).", "r²SCAN single point, 13 runs: from 43 s (84 atoms, 3×3×3 k-mesh, spin-polarised) to 13 min (84 atoms, 175 k-points, spin-polarised) on 16 vCPUs, summing to 47 min.", "r²SCAN relaxation in a fixed cell, 22 runs (84 atoms, 3×3×3 k-mesh): from 31 s (5 steps) to 4.7 min (spin-polarised, 5 steps) on 16 vCPUs (AMD EPYC), summing to 42 min.", "Together these used 24 vCPU-hours.", "Its runs, timed or not, include those on the perfect crystal, but not any shared ones behind its elements' energies and its competing phases."]}}